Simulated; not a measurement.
{"material": "amorphous SiO₂/largely crystalline HfO₂ with an oxide layer of 75% Mo and 25% Ge", "family": "dipole layers between amorphous silica and largely crystalline hafnia", "design": {"dopant": "Ge", "codopant": "Mo", "share": 75}, "added_cations_1e14_per_cm2": {"Ge": 1.81, "Mo": 5.44}, "method": "Learned potentials made this structure. NEP89 quenched the two films, and PET-MAD relaxed them, and then, with every mass set to 25 u, melted the middle of the stack at 5000 K, held it at 3200 K for 4.5 ps, cooled it to 1400 K in 9 ps and then to 100 K, and relaxed it. r²SCAN at 500 eV (PAW, Γ point, dipole correction) then relaxed it for up to 12 steps, towards 0.12 eV/Å. Atoms tagged 0 stayed where the potentials put them, and those tagged 2 moved as one body. The undoped stacks' and crystalline oxides' values were calculated beforehand in the DFT code, with the same PAW files. A threshold shift is the vacuum step of a blank, which is the same stack with a layer of HfO₂, less this stack's.", "check_against_measurements": "This method missed its check: for six elements, differences between mean shifts were 0.32 V off, where 0.25 was allowed and predicting no change gives 0.44. That supports a large change's direction, and not its size. The other quantities are unchecked. No measured shift was compared for Ge. No measured shift was compared for Mo.", "limits": "There is no silicon channel, gate metal or fixed charge, and the layer was put at the interface by hand. The potentials have no explicit long-range electrostatics. PET-MAD's energies favour large dipoles more than r²SCAN's do, so it probably exaggerates differences between layers. The slab's free faces can set its gap. The melt's height is fixed by an assumed volume for each oxide, which the added thickness mostly repeats.", "note": "This is one small glass. Its step scatters from glass to glass by 0.6 to 1.2 V, depending on the layer, so only the mean of many is a prediction. A state's shares are as the DFT code divides it among the atoms, and another division would give other shares.", "zero_of_the_shifts": "The blank only adds HfO₂ to HfO₂, which should shift nothing, yet its vacuum step lies 0.26 ± 0.05 V from that of the stack with no layer, for an unknown cause. So the zero of these shifts is unsure by about that much, and those from the blank were mostly more negative than the measured ones. This layer's mean shift is negative from the blank and positive from the stack with no layer, so the calculation doesn't show which way it moves a threshold.", "threshold_shift_of_all_cells_V": {"mean": -0.179, "standard_error": 0.084, "cells": 123, "mean_from_the_stack_with_no_layer": 0.086}, "r2SCAN": {"vacuum_step_hafnia_less_silica_eV": -0.879, "slab_gap_eV": 2.688, "highest_filled_state_shares": {"Si": 0.0, "O": 0.96, "Hf": 0.04, "Ge": 0.0, "Mo": 0.0}, "lowest_empty_state_shares": {"Si": 0.0, "O": 0.37, "Hf": 0.05, "Ge": 0.0, "Mo": 0.57}, "threshold_shift_V": -0.899, "largest_force_left_eV_per_angstrom": 0.088, "dopants": {"Ge": {"effective_coordination_number": 3.97, "oxygen_bond_angstrom": 1.754, "share_of_its_oxygens_on_Si": 0.12, "share_of_its_oxygens_on_Hf": 0.75}, "Mo": {"effective_coordination_number": 3.99, "oxygen_bond_angstrom": 1.784, "share_of_its_oxygens_on_Si": 0.08, "share_of_its_oxygens_on_Hf": 0.65}}, "Si_O_Si_bridges": 46, "oxygens_on_one_Si": 4, "O_O_bonds": 0}, "structure_from_the_learned_potentials": {"cell_angstrom": [10.5, 10.5, 31.0], "elements": "Si O O Si O O O O O O O O O O Si O O O O Si O Si O Si O O O Si O O Si O Si Si O O O O O Si O O Si Si Si Si Si O O O O O O Si Si O O O Si Si Si Si O O O O O O Si Si O O O O O Hf O O Hf Hf O O O Hf Hf O Hf O Hf O O Hf O O O O O O O O O O Hf Hf O Hf O Hf Hf Hf O O Hf O O O O O O O O Hf O O O O O O Hf O O Hf O Hf Hf O Hf O Hf Hf Hf O O O O O O O Ge O Mo O Ge O O O O O Mo Mo O O O O O O O Mo O Mo Mo O O O", "tags": "011000001100101101111111010100100110011011101011111001101100001100000110122221121212221222111222221221211121111121112211121121211222111122212122111111111111111111111111111111", "positions_angstrom": [[5.218, 5.362, 8.251], [1.275, 5.798, 11.693], [7.924, 3.878, 9.524], [4.324, 3.213, 6.362], [1.137, 1.319, 6.178], [6.629, 0.207, 6.38], [0.399, 10.289, 8.332], [4.559, 6.758, 7.692], [1.547, 5.499, 9.15], [0.569, 9.616, 14.485], [2.836, 3.386, 5.72], [2.194, 7.564, 6.908], [0.916, 8.004, 10.058], [7.838, 1.337, 8.497], [1.473, 3.847, 9.319], [9.627, 5.991, 10.22], [4.456, 1.588, 6.49], [9.257, 9.299, 10.264], [5.732, 6.792, 12.045], [8.884, 1.591, 12.413], [5.297, 5.37, 9.866], [4.492, 9.736, 9.636], [3.802, 0.13, 10.774], [6.117, 2.506, 12.1], [0.028, 6.51, 5.759], [9.231, 0.038, 12.659], [10.154, 7.907, 7.913], [0.727, 6.412, 10.288], [5.563, 3.87, 5.486], [4.366, 4.037, 7.784], [0.575, 3.066, 14.109], [4.326, 9.26, 6.539], [7.028, 4.199, 6.188], [9.301, 4.691, 9.298], [9.873, 7.991, 12.604], [3.38, 8.829, 8.904], [7.637, 2.713, 6.396], [5.592, 8.733, 10.277], [5.055, 9.401, 12.737], [1.472, 2.885, 6.456], [3.736, 5.156, 12.083], [7.463, 8.722, 12.112], [5.943, 8.381, 11.818], [0.607, 7.782, 6.589], [2.266, 4.53, 11.95], [0.201, 0.11, 6.71], [8.991, 9.134, 11.88], [6.078, 4.15, 12.17], [9.973, 2.564, 13.056], [7.41, 2.036, 12.962], [0.723, 6.606, 14.611], [1.792, 2.91, 8.048], [9.182, 0.542, 6.399], [5.209, 5.37, 11.486], [7.751, 2.272, 9.789], [9.522, 5.233, 7.809], [6.314, 2.118, 10.532], [2.315, 3.513, 10.661], [10.381, 8.952, 9.145], [7.81, 1.194, 6.896], [5.103, 0.162, 6.932], [3.623, 8.076, 7.478], [10.412, 3.559, 9.624], [8.875, 1.76, 10.813], [5.194, 0.178, 8.54], [0.514, 9.245, 5.875], [6.644, 5.122, 7.483], [0.252, 3.848, 5.983], [9.777, 5.136, 6.222], [4.164, 0.208, 12.343], [8.407, 5.898, 13.901], [8.309, 4.967, 5.5], [0.132, 2.887, 22.077], [5.487, 8.541, 23.69], [5.488, 5.822, 23.505], [1.99, 7.076, 25.087], [1.989, 5.823, 23.505], [8.656, 10.358, 20.044], [9.084, 8.537, 20.835], [5.485, 1.821, 25.078], [7.24, 9.447, 21.898], [3.735, 0.528, 25.443], [0.003, 9.986, 21.805], [7.236, 9.659, 23.976], [0.237, 4.414, 23.993], [1.984, 3.296, 23.696], [2.18, 8.369, 17.613], [7.234, 2.968, 25.513], [8.984, 1.821, 25.081], [8.987, 3.299, 23.7], [0.59, 7.995, 20.434], [5.693, 2.953, 21.444], [8.151, 9.896, 17.173], [7.236, 8.223, 25.509], [1.98, 0.572, 23.492], [8.991, 5.827, 23.511], [8.984, 0.574, 23.492], [1.989, 8.543, 23.689], [0.249, 4.575, 17.913], [0.234, 2.968, 25.514], [5.485, 0.57, 23.491], [2.746, 0.014, 13.114], [3.737, 4.411, 23.985], [2.006, 9.642, 20.922], [2.636, 4.05, 16.14], [3.81, 5.277, 19.804], [3.738, 8.224, 25.508], [0.637, 6.111, 19.415], [6.874, 5.207, 14.915], [9.454, 1.338, 21.472], [7.504, 7.121, 21.09], [7.172, 4.378, 21.835], [5.488, 7.075, 25.088], [4.684, 8.372, 17.26], [3.785, 9.223, 21.811], [3.808, 3.798, 21.818], [7.234, 0.526, 25.448], [3.74, 5.779, 25.46], [0.561, 7.003, 17.48], [2.701, 9.686, 16.058], [1.835, 3.704, 13.268], [3.738, 9.659, 23.972], [5.351, 3.845, 19.717], [3.705, 1.491, 15.105], [7.238, 5.78, 25.466], [2.568, 6.709, 19.0], [8.988, 8.546, 23.698], [5.008, 2.785, 17.231], [5.581, 8.246, 21.419], [5.487, 3.295, 23.694], [0.245, 5.78, 25.468], [1.984, 1.821, 25.08], [7.5, 1.796, 21.281], [1.955, 2.901, 21.423], [1.13, 5.458, 16.167], [9.766, 5.688, 20.825], [0.239, 9.661, 23.974], [0.232, 0.526, 25.449], [8.99, 7.078, 25.094], [6.45, 4.28, 17.874], [7.236, 4.413, 23.99], [2.039, 1.124, 20.736], [3.735, 2.969, 25.509], [0.242, 8.224, 25.507], [5.108, 4.034, 14.718], [1.603, 1.983, 17.775], [5.204, 1.163, 20.677], [9.012, 7.889, 15.596], [9.657, 7.096, 14.103], [4.632, 5.422, 17.89], [4.744, 6.84, 16.509], [9.996, 2.196, 19.689], [8.045, 5.465, 20.753], [1.877, 4.506, 20.152], [4.835, 1.665, 12.624], [6.844, 1.339, 18.54], [6.587, 6.09, 16.754], [9.494, 1.992, 16.896], [1.909, 0.082, 14.75], [4.065, 3.039, 15.782], [0.379, 9.53, 17.384], [5.95, 9.282, 19.671], [0.045, 4.084, 15.194], [2.916, 6.7, 16.271], [1.123, 1.734, 14.893], [7.816, 4.849, 19.143], [8.948, 7.873, 18.861], [0.056, 2.654, 18.025], [5.339, 6.834, 14.832], [9.306, 8.691, 17.242], [6.721, 0.414, 19.946], [7.398, 3.846, 16.167], [4.748, 6.58, 20.826], [2.617, 9.466, 19.118]]}, "structure_after_r2SCAN": {"cell_angstrom": [10.5, 10.5, 31.0], "elements": "Si O O Si O O O O O O O O O O Si O O O O Si O Si O Si O O O Si O O Si O Si Si O O O O O Si O O Si Si Si Si Si O O O O O O Si Si O O O Si Si Si Si O O O O O O Si Si O O O O O Hf O O Hf Hf O O O Hf Hf O Hf O Hf O O Hf O O O O O O O O O O Hf Hf O Hf O Hf Hf Hf O O Hf O O O O O O O O Hf O O O O O O Hf O O Hf O Hf Hf O Hf O Hf Hf Hf O O O O O O O Ge O Mo O Ge O O O O O Mo Mo O O O O O O O Mo O Mo Mo O O O", "tags": "011000001100101101111111010100100110011011101011111001101100001100000110122221121212221222111222221221211121111121112211121121211222111122212122111111111111111111111111111111", "positions_angstrom": [[5.218, 5.362, 8.251], [1.33, 5.837, 11.657], [7.95, 3.871, 9.516], [4.324, 3.213, 6.362], [1.137, 1.319, 6.178], [6.629, 0.207, 6.38], [0.399, 10.289, 8.332], [4.559, 6.758, 7.692], [1.555, 5.521, 9.107], [0.708, 9.715, 14.586], [2.836, 3.386, 5.72], [2.194, 7.564, 6.908], [0.941, 8.017, 10.035], [7.838, 1.337, 8.497], [1.502, 3.873, 9.305], [9.652, 6.008, 10.215], [4.456, 1.588, 6.49], [9.303, 9.314, 10.3], [5.786, 6.816, 12.039], [8.942, 1.66, 12.466], [5.291, 5.402, 9.859], [4.5, 9.733, 9.638], [3.823, 0.126, 10.787], [6.162, 2.526, 12.103], [0.028, 6.51, 5.759], [9.272, 0.098, 12.682], [10.154, 7.907, 7.913], [0.753, 6.427, 10.26], [5.563, 3.87, 5.486], [4.366, 4.037, 7.784], [0.676, 3.138, 14.177], [4.326, 9.26, 6.539], [7.028, 4.199, 6.188], [9.32, 4.698, 9.304], [9.947, 8.079, 12.698], [3.38, 8.829, 8.904], [7.637, 2.713, 6.396], [5.622, 8.751, 10.273], [5.127, 9.432, 12.731], [1.472, 2.885, 6.456], [3.784, 5.189, 12.107], [7.524, 8.737, 12.113], [6.002, 8.402, 11.81], [0.607, 7.782, 6.589], [2.318, 4.569, 11.925], [0.201, 0.11, 6.71], [9.049, 9.18, 11.927], [6.118, 4.159, 12.088], [9.985, 2.623, 13.211], [7.454, 2.09, 12.981], [0.916, 6.763, 14.697], [1.792, 2.91, 8.048], [9.182, 0.542, 6.399], [5.247, 5.397, 11.483], [7.799, 2.265, 9.807], [9.522, 5.233, 7.809], [6.374, 2.066, 10.554], [2.384, 3.567, 10.624], [10.381, 8.952, 9.145], [7.81, 1.194, 6.896], [5.103, 0.162, 6.932], [3.623, 8.076, 7.478], [10.448, 3.587, 9.64], [8.943, 1.832, 10.856], [5.194, 0.178, 8.54], [0.514, 9.245, 5.875], [6.644, 5.122, 7.483], [0.252, 3.848, 5.983], [9.777, 5.136, 6.222], [4.222, 0.23, 12.347], [8.62, 5.976, 14.067], [8.309, 4.967, 5.5], [0.614, 3.111, 22.276], [5.948, 9.092, 23.804], [5.95, 6.372, 23.62], [2.452, 7.627, 25.201], [2.451, 6.373, 23.62], [9.087, 10.767, 20.094], [9.497, 8.937, 20.904], [5.946, 2.372, 25.193], [7.694, 9.893, 21.993], [4.197, 1.078, 25.558], [0.466, 10.378, 21.892], [7.698, 10.209, 24.09], [0.699, 4.964, 24.107], [2.446, 3.847, 23.811], [2.509, 8.532, 17.723], [7.695, 3.519, 25.627], [9.445, 2.372, 25.196], [9.448, 3.85, 23.814], [0.913, 8.246, 20.556], [6.153, 3.27, 21.672], [8.527, 10.202, 17.208], [7.697, 8.773, 25.624], [2.442, 1.123, 23.606], [9.452, 6.378, 23.626], [9.445, 1.125, 23.607], [2.45, 9.094, 23.803], [0.786, 4.706, 18.023], [0.696, 3.518, 25.629], [5.947, 1.121, 23.606], [2.831, 0.07, 13.165], [4.198, 4.962, 24.1], [2.465, 9.942, 21.0], [2.968, 4.264, 15.944], [4.238, 5.558, 20.028], [4.2, 8.775, 25.622], [1.058, 6.294, 19.553], [7.138, 5.159, 15.079], [9.9, 1.691, 21.565], [7.995, 7.488, 21.213], [7.554, 4.794, 21.965], [5.949, 7.625, 25.202], [5.059, 8.444, 17.318], [4.248, 9.584, 21.91], [4.248, 4.204, 21.979], [7.695, 1.077, 25.562], [4.202, 6.33, 25.575], [0.877, 7.164, 17.639], [2.944, 9.707, 16.056], [1.855, 3.73, 13.208], [4.199, 10.21, 24.086], [5.722, 4.054, 19.926], [3.876, 1.515, 15.216], [7.699, 6.33, 25.58], [2.953, 6.964, 19.196], [9.449, 9.096, 23.812], [5.172, 2.945, 17.325], [6.042, 8.631, 21.532], [5.949, 3.846, 23.808], [0.706, 6.331, 25.583], [2.445, 2.372, 25.194], [7.976, 2.222, 21.354], [2.429, 3.148, 21.621], [1.425, 5.614, 16.217], [10.157, 5.768, 20.881], [0.7, 10.212, 24.088], [0.694, 1.077, 25.563], [9.451, 7.628, 25.208], [6.774, 4.272, 18.062], [7.698, 4.964, 24.105], [2.696, 1.4, 20.882], [4.196, 3.519, 25.624], [0.703, 8.774, 25.622], [5.498, 3.856, 14.717], [2.181, 2.126, 17.667], [5.689, 1.46, 20.874], [9.239, 8.022, 15.742], [9.823, 7.222, 14.232], [4.928, 5.521, 18.077], [5.038, 6.863, 16.663], [10.812, 2.386, 19.858], [8.425, 5.804, 20.804], [2.304, 4.741, 20.335], [4.875, 1.691, 12.622], [7.231, 1.917, 18.708], [6.862, 6.069, 16.871], [9.976, 2.119, 17.158], [2.071, 0.155, 14.831], [4.312, 3.079, 15.816], [0.723, 9.713, 17.452], [6.434, 9.67, 19.762], [0.303, 4.198, 15.301], [3.182, 6.826, 16.463], [1.29, 1.818, 14.928], [8.093, 5.163, 19.227], [9.242, 8.234, 18.962], [0.673, 2.793, 18.128], [5.535, 6.698, 14.956], [9.615, 8.938, 17.318], [7.164, 0.816, 20.035], [7.698, 3.821, 16.338], [5.244, 6.966, 20.871], [2.965, 9.704, 19.183]]}, "run_times": ["melt and quench of 2 cells with the learned potential PET-MAD, 64 runs (174 atoms): 3,781 to 7,024 s each on 4 vCPUs (AMD EPYC, Intel Xeon).", "r²SCAN relaxation, 128 runs (174 atoms): 132 to 1,080 s each on 16 vCPUs (AMD EPYC, Intel Xeon).", "HSE06 single point, 3 runs (174 atoms): 662 to 1,084 s each on 16 vCPUs (AMD EPYC, Intel Xeon)."]}